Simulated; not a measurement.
{"formula": "K2Mg2AsP", "space_group": "P4mm", "property": "point defect", "of": {"defect": "C on As's site"}, "method": {"name": "r²SCAN+rVV10 supercell at one k-point, searched from several starting structures in PBEsol, corrected for its size, and set against HSE06's band edges", "program": "VASP 6.6.1, with our DFT code for the band edges and the permittivity, and pydefect 0.10.1 for the correction", "known_error": "Twenty-four acceptors' levels were 0.26 eV from measured ones on average, and mostly too deep; formation energies were 0.5 eV off for Schottky and Frenkel pairs, nearly all in halides, and a like calculation of neutral oxygen vacancies was 0.8 eV off."}, "notes": ["Charges from +1 to −1 were calculated, in a supercell of 48 atoms whose images lie 11.8 Å apart. There, at one mean-value k-point, away from Γ, VASP relaxed ten defect structures with PBEsol, and then, with r²SCAN+rVV10, the best at each charge that the defect held. A relaxation stops, often at its first step in the second functional, once it is predicted to gain under 4 meV more in the first or 8 meV in the second, and that gain is counted. One that runs out of steps may have up to 50 meV left. The size correction (after Kumagai and Oba) uses a static permittivity of 8.2 to 11.2 by axis.", "The remaining notes are on the crystal's structure and ground state.", "The gap in r²SCAN+rVV10 is typically 20 to 30% too narrow, by our tests."], "caution": "Some of these results are doubtful; see the notes after them.", "values": {"host_band_gap_eV": 2.27, "stable_charges": [1, 0, -1], "transition_levels": [{"charges": "+1/0", "above_valence_band_eV": 0.23, "below_conduction_band_eV": 2.04}, {"charges": "0/-1", "above_valence_band_eV": 1.18, "below_conduction_band_eV": 1.09}], "formation_energy_with_fermi_level_at_valence_band_top_eV": {"+1": 2.11, "0": 2.34, "-1": 3.52}, "formation_energy_with_fermi_level_in_mid_gap_eV": 2.34, "growth_for_these_energies": {"favours_the_defect": "most", "chemical_potentials_from_elements_at_0_K_eV": {"C": -0.05, "As": -2.56}, "in_equilibrium_with": ["elemental K", "elemental Mg", "solid KMgAs from the Materials Project", "solid KC₈ from the Materials Project"]}, "unpaired_electrons": {"+1": 2, "0": 1, "-1": 0}, "capture_of_a_carrier": {"charge_before": -1, "captures": "hole", "zero_phonon_line_eV": 1.18, "relaxation_energy_eV": 0.32, "mean_phonon_energy_meV": 40, "huang_rhys_factor": 8.1, "classical_barrier_to_nonradiative_capture_eV": 0.57, "emission_peak_if_radiative_eV": 0.85, "emission_width_at_300_K_eV": 0.33}}, "structure": {"cell": {"a": 4.481, "c": 7.607}, "sites": [["K", "1a", 0, 0, 0], ["K", "1b", 0.5, 0.5, 0.2791], ["Mg", "2c", 0.5, 0, 0.645], ["As", "1a", 0, 0, 0.4495], ["P", "1b", 0.5, 0.5, 0.8278]], "relaxed_in": "r²SCAN+rVV10", "starting_structure": "a calculated one from the Open Quantum Materials Database"}, "ground_state": {"method": "r²SCAN+rVV10", "program": "our DFT code", "energy_above_hull_meV_per_atom": 2, "magnetic_order": "none"}, "notes_on_the_results": {"notes": ["Aligned by the mean electrostatic potential, HSE06's valence-band top lies 0.25 eV below r²SCAN+rVV10's, and its conduction-band bottom level with r²SCAN+rVV10's, whose gap is 2.02 eV with the supercell's settings. Unless it is said below, a deep level stays put while those edges move, so its depth changes by that edge's shift.", "At a charge of −1, it has 4 Mg at 2.20 Å and 4 K at 3.62 Å, where As had 4 Mg at 2.69 Å and 5 K at 3.42 Å (of which 1 K is now 3.92 Å away), and lies 0.6 Å off the site. At a charge of 0, with one unpaired electron and 74% of the atoms' spin on one C, it has 4 Mg at 2.24 Å, where As had 4 Mg at 2.69 Å and 5 K at 3.42 Å (of which 5 K are now 3.74 to 4.14 Å away), and lies 0.7 Å off the site. At a charge of +1, with two unpaired electrons and 65% of the atoms' spin on one C, it has 4 Mg at 2.27 Å, where As had 4 Mg at 2.69 Å and 5 K at 3.42 Å (of which 5 K are now 3.86 to 4.30 Å away), and lies 0.8 Å off the site.", "These energies put the crystal 2 meV per atom above its competing phases of other formulas, which is within the functional's error, so it is taken as level with them, which narrows the chemical potentials' range or fixes them.", "At a charge of −1 the defect can capture a hole from the valence-band top, which frees 1.18 eV. The atoms then move, by 1.5 amu^½ Å in mass-weighted distance, and give 0.32 eV to phonons, so the emission peaks at 0.85 eV. Of that relaxation, 0.14 eV is the correction for the cell's size, mostly for the ions' polarisation beyond it. The motion and its forces are only those within the cell. By the forces that set off that motion, the phonons' mean energy is 40 meV, and so the Huang–Rhys factor is 8.1. That makes the band 0.27 eV wide at half its height in the cold, and 0.33 eV at 300 K. The two states' parabolas cross 0.57 eV up, which is the classical barrier to capture without light. Any error in HSE06's gap passes into these energies. Stiff modes rule the phonons' mean energy, so the Huang–Rhys factor is a lower bound. In our tests in GaN, this method's emission peaks were 0.15 to 0.9 eV too low.", "The level (+1/0) lies inside r²SCAN's own valence band, and would leave the gap if it moved with that edge to HSE06's. Each charge's spin was chosen at a k-point that splits degenerate levels, and in PBEsol unless another came close there, so a higher one may be the true one. Only the nearest neighbours are listed, so longer bonds may be left out."]}, "run_times": {"this_property": ["Our DFT code, r²SCAN single point, 2 runs (6 atoms): 7 s (75 k-points) and 12 s (294 k-points) on 4 vCPUs (Intel Xeon).", "Our DFT code, r²SCAN single point with band energies, 3 runs (6 atoms): from 5 s (128 k-points, bands at 4 k-points) to 18 s (75 k-points, bands at 64 k-points) on 4 vCPUs, summing to 29 s.", "Our DFT code, HSE06 single point with band energies (6 atoms, 75 k-points, bands at 2 k-points): 14 s on 16 vCPUs (AMD EPYC).", "Our DFT code, r²SCAN DFPT Γ-point phonons, permittivity and Born charges with their ground state (6 atoms, 100 k-points, further k-points of its own for the field's response): 39 s on 4 vCPUs (AMD EPYC).", "pydefect, finite-size charge corrections, 10 runs: 2 to 3 s each on 4 vCPUs (AMD EPYC), summing to 25 s.", "Its runs, timed or not, include those on the perfect crystal, and any on an element, but not those behind its hull of competing phases."]}}